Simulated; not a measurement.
{"series": "Ir(acac)3* → Ir(CH3C(O)CC(CH3)O)(acac)2* + H* (acac is acetylacetonate, C5H7O2), on the clean faces of conductors", "what_changes": "the face", "about": "These values are gathered from the members' own records, and the series may have further members that aren't given here. A pair of members is compared in the methods that have both. The methods disagree on it if two put it in opposite orders, each by more than any stated margin, and it's otherwise too close to tell if one is within that margin. Signs are counted likewise. A percentage is null where the mean size is within the margin. Agreement between methods doesn't show that they're right.", "quantities": [{"quantity": "the reaction's energy, in eV", "methods_and_checks": ["Plane-wave PAW DFT. rev-vdW-DF2 made the structures and vibrations, from starts that learned potentials proposed, and r²SCAN+rVV10, optB88-vdW and RPBE are single points on those structures. optB88-vdW is close kin to rev-vdW-DF2, so their agreement shows little, and RPBE has no dispersion, so it binds large fragments too weakly. A star marks what is adsorbed. Each fragment is alone in its cell on a clean face, where a film that grows is crowded and rough. Energies are electronic, with no zero-point energy unless they say so. Against 9 binding energies of H, O and small molecules on Ru, Rh and Ir, derived from measurements, the mean absolute error was 0.33 eV (29% of the mean size) in rev-vdW-DF2, 0.49 (43%) in r²SCAN+rVV10, 0.33 (29%) in optB88-vdW and 0.29 (25%) in RPBE. In rev-vdW-DF2, all of them were too strong. RPBE's error is mostly that of NH₃ and two alkanes, which it binds too weakly or not at all. In rev-vdW-DF2, 7 differences between them of over 0.2 eV (0.61 on average) were 25% off, and 100% had the right sign. So rev-vdW-DF2 missed our pass mark (0.2 eV and 25%, with differences under 50% off and 85% right in sign). Trends between faces are barely tested. No measured case had a halogen, a precursor or a large ligand, or was on Mo or a compound. In all 26 whole reactions that were checked against tabulated enthalpies (of metal halides, carbonyls and RuO₄), all four methods put the way from the gaseous precursor to the film too far uphill, by a mean 1.6 to 1.9 eV a molecule (47% to 57% of the mean size). Their spread doesn't show this error, and how it's shared among the steps is unknown."], "members": [{"member": "Ir(111)", "note": "Ir(acac)3* is taken as it lands from the gas, with no full bond from its Ir to the slab. A form with one may be much lower, and may be the one in which it lands on another face.", "rev-vdW-DF2": -0.91, "r²SCAN+rVV10": -1.14, "optB88-vdW": -0.9, "RPBE": 0.07}, {"member": "Ir(211)", "note": "Ir(acac)3* is taken as it lands from the gas, with no full bond from its Ir to the slab. A form with one may be much lower, and may be the one in which it lands on another face.", "rev-vdW-DF2": -1.62, "r²SCAN+rVV10": -1.89, "optB88-vdW": -1.47, "RPBE": -0.4}], "agreement": {"margin": 0.05, "all methods but RPBE": {"on_each_member's_sign": {"agree": 2, "disagree": 0}, "on_each_pair's_order": {"agree": 1, "disagree": 0}}, "all methods": {"on_each_member's_sign": {"agree": 1, "disagree": 1}, "on_each_pair's_order": {"agree": 1, "disagree": 0}}, "r²SCAN+rVV10 against rev-vdW-DF2": {"on_each_member's_sign": {"agree": 2, "disagree": 0}, "on_each_pair's_order": {"agree": 1, "disagree": 0}, "mean_difference": -0.25, "mean_absolute_difference_as_percent_of_the_mean_size": 19.8, "mean_absolute_difference_in_changes_between_members_as_percent_of_their_mean_size": 5.6}, "optB88-vdW against rev-vdW-DF2": {"on_each_member's_sign": {"agree": 2, "disagree": 0}, "on_each_pair's_order": {"agree": 1, "disagree": 0}, "mean_difference": 0.08, "mean_absolute_difference_as_percent_of_the_mean_size": 6.3, "mean_absolute_difference_in_changes_between_members_as_percent_of_their_mean_size": 19.7}, "RPBE against rev-vdW-DF2": {"on_each_member's_sign": {"agree": 1, "disagree": 1}, "on_each_pair's_order": {"agree": 1, "disagree": 0}, "mean_difference": 1.1, "mean_absolute_difference_as_percent_of_the_mean_size": 87.0, "mean_absolute_difference_in_changes_between_members_as_percent_of_their_mean_size": 33.8}}}, {"quantity": "the barrier, as the rise from the reactants to the highest of them, the top and the products, in eV", "methods_and_checks": ["Plane-wave PAW DFT. rev-vdW-DF2 made the structures and vibrations, from starts that learned potentials proposed, and r²SCAN+rVV10, optB88-vdW and RPBE are single points on those structures. optB88-vdW is close kin to rev-vdW-DF2, so their agreement shows little, and RPBE has no dispersion, so it binds large fragments too weakly. A star marks what is adsorbed. Each fragment is alone in its cell on a clean face, where a film that grows is crowded and rough. Energies are electronic, with no zero-point energy unless they say so. Against 15 barriers of small molecules on Ru, Rh, Ir and NiAl, derived from measurements (three are those of functionals that match molecular beams, one of them RPBE), the mean absolute error was 0.41 eV (46% of the mean size) in rev-vdW-DF2, 0.50 (55%) in r²SCAN+rVV10, 0.35 (39%) in optB88-vdW and 0.16 (18%) in RPBE. On average rev-vdW-DF2 put the 7 from the gas 0.56 eV (77%) too low, the 5 splittings on the surface 0.29 eV (31%) too low and the 3 recombinations 0.28 eV (22%) too high. In rev-vdW-DF2, 29 differences between them of over 0.2 eV (0.87 on average) were 58% off, and 86% had the right sign. So rev-vdW-DF2 missed our pass mark (0.2 eV and 25%, with differences under 50% off and 85% right in sign). RPBE met it. Trends between faces are barely tested. No measured case had a halogen, a precursor or a large ligand, or was on Mo or a silicide. In all 26 whole reactions that were checked against tabulated enthalpies (of metal halides, carbonyls and RuO₄), all four methods put the way from the gaseous precursor to the film too far uphill, by a mean 1.6 to 1.9 eV a molecule (47% to 57% of the mean size). Their spread doesn't show this error, and how it's shared among the steps is unknown."], "members": [{"member": "Ir(111)", "note": "Ir(acac)3* is taken as it lands from the gas, with no full bond from its Ir to the slab. A form with one may be much lower, and may be the one in which it lands on another face.", "rev-vdW-DF2": 0.5, "r²SCAN+rVV10": 0.5, "optB88-vdW": 0.57, "RPBE": 0.55}, {"member": "Ir(211)", "note": "Ir(acac)3* is taken as it lands from the gas, with no full bond from its Ir to the slab. A form with one may be much lower, and may be the one in which it lands on another face.", "rev-vdW-DF2": 0.65, "r²SCAN+rVV10": 0.43, "optB88-vdW": 0.77, "RPBE": 1.73}], "agreement": {"margin": 0.05, "all methods but RPBE": {"on_each_member's_sign": {"agree": 2, "disagree": 0}, "on_each_pair's_order": {"agree": 0, "disagree": 1}}, "all methods": {"on_each_member's_sign": {"agree": 2, "disagree": 0}, "on_each_pair's_order": {"agree": 0, "disagree": 1}}, "r²SCAN+rVV10 against rev-vdW-DF2": {"on_each_member's_sign": {"agree": 2, "disagree": 0}, "on_each_pair's_order": {"agree": 0, "disagree": 1}, "mean_difference": -0.11, "mean_absolute_difference_as_percent_of_the_mean_size": 19.1, "mean_absolute_difference_in_changes_between_members_as_percent_of_their_mean_size": 146.7}, "optB88-vdW against rev-vdW-DF2": {"on_each_member's_sign": {"agree": 2, "disagree": 0}, "on_each_pair's_order": {"agree": 1, "disagree": 0}, "mean_difference": 0.095, "mean_absolute_difference_as_percent_of_the_mean_size": 16.5, "mean_absolute_difference_in_changes_between_members_as_percent_of_their_mean_size": 33.3}, "RPBE against rev-vdW-DF2": {"on_each_member's_sign": {"agree": 2, "disagree": 0}, "on_each_pair's_order": {"agree": 1, "disagree": 0}, "mean_difference": 0.565, "mean_absolute_difference_as_percent_of_the_mean_size": 98.3, "mean_absolute_difference_in_changes_between_members_as_percent_of_their_mean_size": 686.7}}}]}